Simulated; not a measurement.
{"formula": "LiGe3SbTe5", "space_group": "R3m", "property": "orbital make-up of the electronic states", "method": {"name": "r²SCAN+rVV10, with Löwdin's projections of the states", "program": "our DFT code", "known_error": "In our tests on 61 crystals, our DFT code and VASP agreed within 0.05 eV on a centre and 1 point on a share nine times in ten, but another choice of orbitals often changes a share by 10 to 60% of itself, and typically moves a centre by 0.1 eV, or by 0.3 for an early metal's d and 0.7 for a metal's p."}, "notes": ["Our DFT code projects the states on free atoms' orbitals, made orthogonal by Löwdin's method, and our own script averages over energy, so counts and shares are approximate.", "A shell's centre is the mean energy of the middle 80% of its filled states, over all its element's atoms, and its marks are the means around their 10% and 90% points. Its count includes its share of the bonds, so a formally empty shell has one too.", "Energies are from the valence-band top, and states are counted down to −17 eV. A shell may have gaps between its marks, so its centre is a mean and needn't be a level. Weight in a distant band can pull a mark far out, and the centre too.", "The shares of the highest filled and the lowest empty state are means over any states that are degenerate with them. Those within 0.3 eV can differ, since a flatter band nearby can outweigh that state.", "The rest of the states lies in shells that aren't named, such as most elements' outer s, or in no orbital, as between the atoms. Most metals' empty p shells aren't projected on, so their neighbours' counts and shares take in part of that weight.", "These states are calculated without spin–orbit coupling, which would split Sb 5p and Te 5p.", "The remaining notes are on the crystal's structure and ground state.", "Without spin–orbit coupling, a narrow gap in r²SCAN+rVV10 of a compound of Sb, Te, Hg or Tl can be too wide as well as too narrow.", "With spin–orbit coupling a gap in r²SCAN+rVV10 is usually too narrow, so it needn't be nearer the real one than the gap without."], "values": {"filled_shells": {"Ge 4s": {"electrons_per_atom": 1.9, "centre_eV": -7.37, "lower_mark_eV": -11.1, "upper_mark_eV": -1.2}, "Ge 4p": {"electrons_per_atom": 2.2, "centre_eV": null, "lower_mark_eV": null, "upper_mark_eV": -1.4}, "Sb 5s": {"electrons_per_atom": 1.9, "centre_eV": -8.82, "lower_mark_eV": -12.4, "upper_mark_eV": -1.5}, "Sb 5p": {"electrons_per_atom": 2.7, "centre_eV": null, "lower_mark_eV": null, "upper_mark_eV": -1.9}, "Te 5s": {"electrons_per_atom": 1.8, "centre_eV": -11.26, "lower_mark_eV": -12.6, "upper_mark_eV": -6.9}, "Te 5p": {"electrons_per_atom": 4.3, "centre_eV": -2.77, "lower_mark_eV": -6.3, "upper_mark_eV": -0.8}}, "shares_within_0.3_eV_of_the_valence_band_top_percent": {"Te 5p": 69, "Ge 4s": 14, "Ge 4p": 6, "Sb 5s": 5, "Te 5s": 1, "Sb 5p": 1, "the rest": 3}, "shares_within_0.3_eV_of_the_conduction_band_bottom_percent": {"Ge 4p": 49, "Sb 5p": 19, "Te 5p": 16, "Te 5s": 6, "Ge 4s": 2, "the rest": 7}, "shares_of_the_highest_filled_state_percent": {"Te 5p": 68, "Ge 4s": 16, "Sb 5s": 7, "Ge 4p": 3, "Te 5s": 2, "Sb 5p": 1, "the rest": 3}, "shares_of_the_lowest_empty_state_percent": {"Ge 4p": 49, "Sb 5p": 20, "Te 5p": 10, "Te 5s": 7, "Ge 4s": 2, "the rest": 12}}, "structure": {"cell": {"a": 4.221, "c": 53.179}, "sites": [["Li", "3a", 0, 0, 0], ["Ge", "3a", 0, 0, 0.1959], ["Ge", "3a", 0, 0, 0.397], ["Ge", "3a", 0, 0, 0.7962], ["Sb", "3a", 0, 0, 0.6009], ["Te", "3a", 0, 0, 0.1018], ["Te", "3a", 0, 0, 0.3032], ["Te", "3a", 0, 0, 0.5013], ["Te", "3a", 0, 0, 0.7025], ["Te", "3a", 0, 0, 0.9003]], "relaxed_in": "r²SCAN+rVV10", "starting_structure": "a calculated one from the Materials Project"}, "ground_state": {"method": "r²SCAN+rVV10", "program": "our DFT code", "energy_above_hull_meV_per_atom": 33, "magnetic_order": "none"}, "notes_on_the_results": {"notes": ["Part of Ge 4p lies far down, among the s bands, which pull its lower mark down to −10.5 eV, and can pull its centre too, which comes out at −3.80 eV, so neither is given as a value.", "Part of Sb 5p lies far down, among the s bands, which pull its lower mark down to −9.5 eV, and can pull its centre too, which comes out at −4.04 eV, so neither is given as a value."]}, "run_times": {"this_property": ["Our DFT code, r²SCAN+rVV10 single point with density of states (10 atoms, 8×8×8 k-mesh, 15×15×15 k-mesh for the density of states): 85 s on 16 vCPUs (Intel Xeon)."]}}